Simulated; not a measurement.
{"formula": "Rb2Li2SnO4", "space_group": "C2/m", "property": "refractive index and optical absorption", "method": {"name": "r²SCAN by independent particles, moved to HSE06's gap, without excitons, local fields, phonons or spin–orbit coupling", "program": "dft", "known_error": "In our tests on 54 crystals with direct gaps over 1.2 eV, it missed the refractive index measured below the gap by 3% on average, while Abbe numbers were about a quarter too high, and absorption near the edge was often only half the measured."}, "notes": ["The remaining notes are on the crystal's structure and ground state.", "The gap in r²SCAN is typically 20 to 30% too narrow, by our tests."], "values": {"refractive_index_at_long_wavelengths": 1.79, "electronic_permittivity": 3.2, "refractive_index_at_589_nm": 1.82, "refractive_index_at_589_nm_by_polarisation": {"at 5° from c": 1.8, "nearly perpendicular to the bc plane": 1.83, "along b": 1.83}, "birefringence_at_long_wavelengths": 0.028, "birefringence_at_589_nm": 0.029, "abbe_number": 39, "onset_of_direct_absorption_at_1_per_μm_eV": 4.7, "onset_above_band_gap_eV": 0.4, "onset_of_direct_absorption_at_10_per_μm_eV": 5.34, "direct_absorption_at_589_nm_per_μm": 0, "efficiency_of_an_ideal_solar_cell_0.5_μm_thick_by_direct_absorption_percent": 0.0}, "structure": {"cell": {"a": 12.105, "b": 3.321, "c": 6.436, "beta": 109.05}, "sites": [["Rb", "4i", 0.1408, 0, 0.5618], ["Li", "4i", 0.3194, 0, 0.0142], ["Sn", "2a", 0, 0, 0], ["O", "4i", 0.181, 0, 0.1248], ["O", "4i", 0.4833, 0, 0.204]], "relaxed_in": "r²SCAN", "starting_structure": "a calculated one from the Alexandria database"}, "ground_state": {"method": "r²SCAN", "program": "dft", "energy_above_hull_meV_per_atom": 18, "magnetic_order": "none"}, "notes_on_the_results": {"notes": ["Every transition is moved up by 0.95 eV, which makes the least direct gap 4.58 eV, as in HSE06. The band gap in HSE06 is 4.29 eV, and without phonons nothing is absorbed between the two.", "The transition across r²SCAN's least direct gap, at Γ, is weak: its Kane energy 2|p|²/m is 1.00 eV, as a mean over polarisations. That is summed over the 2 transitions within about 0.03 eV of the lowest. The first transition at that point whose mean Kane energy is 1 eV or more lies 0.14 eV higher.", "Some polarisation reaches 1 per μm at 4.62 eV, and at 4.85 eV all of them do, a spread of 0.23 eV. The first polarisation lies along b and the last nearly perpendicular to the bc plane, 90° apart.", "Up to 12 eV, the mean ε₂, smoothed by 0.1 eV, has peaks of 1.4 at 5.9 eV, 3.8 at 9.2 eV and 3.6 at 10.1 eV.", "The onsets share the error of HSE06's gap. In our tests on crystals other than halides to which it gave 4 to 6 eV, HSE06 missed 14 measured band gaps by 0.4 eV on average, nearly always too narrow, and 28 edges of absorption by as much, either way."]}, "run_times": {"this_property": ["HSE06 single point with band energies (9 atoms, 48 k-points, bands at 4 k-points): 7 s on 16 vCPUs (Intel Xeon).", "r²SCAN single point with independent-particle optics (9 atoms, 144 k-points, 59 bands, k·p interpolation between the k-points): 39 s on 4 vCPUs (Intel Xeon).", "r²SCAN single point with independent-particle optics (9 atoms, 144 k-points, 1 k-point for the optics, 17 empty bands): 13 s on 4 vCPUs (Intel Xeon).", "Together these used 5.3 vCPU-minutes."]}}